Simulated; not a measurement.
{"formula": "Ti2Ge", "space_group": "I4/mmm", "property": "magnetic moments under pressure", "method": {"name": "r²SCAN, from cells of slightly less and more volume with the shape and atoms relaxed, at 0 K", "program": "dft", "known_error": "In our tests of r²SCAN on three strongly magnetic metals, the net moment's fall with pressure was within 12% of the measured one in two of them, but three times too small in YFe₂, and in 29 crystals whose d ln m/d ln V was 1 or more, another meta-GGA found no magnetic order in half, and typically differed by a factor of two in the rest."}, "notes": ["The remaining notes are on the crystal's structure and ground state.", "r²SCAN can give a metal moments that are too large, or that the real one lacks, and can choose the wrong order."], "caution": "The crystal's structure or ground state is in some doubt; see the notes after the results.", "structure": {"cell": {"a": 3.694, "c": 14.324}, "sites": [["Ti", "4c", 0, 0.5, 0], ["Ti", "4e", 0, 0, 0.1776], ["Ge", "4e", 0, 0, 0.3611]], "relaxed_in": "r²SCAN", "starting_structure": "a calculated one from the Alexandria database"}, "values": {"log_moment_slope_with_log_volume": 2.62, "hydrostatic_bulk_modulus_GPa": 128}, "ground_state": {"method": "r²SCAN", "program": "dft", "energy_above_hull_meV_per_atom": 24, "magnetic_order": "antiferromagnetic"}, "notes_on_the_results": {"notes": ["With 2% less and more volume (steps of 0.02 in ln V), and the shape and atoms relaxed, in the same magnetic order, the pressure changes by +2.65 and −2.46 GPa, which is a bulk modulus of 128 GPa. Each 1% of volume changes a by 0.38% and c by 0.23%.", "The integral of the spin density's size, which is 0.29 μB per atom, changes by −5.10% when squeezed and by +5.38% when stretched, so d ln m/d ln V is 2.62.", "The remaining notes are on the crystal's structure and ground state.", "The crystal lies 24 meV per atom above another structure of this formula, one from Alexandria in space group P-62m.", "In its magnetic order, a distortion shifts atoms by up to 0.02 Å, which is averaged out in the structure that is given."]}, "run_times": {"this_property": ["r²SCAN relaxation in a fixed cell, 7 runs (24 atoms, 245 k-points, spin-polarised): from 2.7 min (3 steps) to 5.4 min (4 steps) on 16 vCPUs (Intel Xeon), summing to 31 min."]}}